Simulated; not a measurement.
{"formula": "BiCuMo2O8", "space_group": "P1", "property": "orbital make-up of the electronic states", "method": {"name": "r²SCAN, with Löwdin's projections of the states", "program": "our DFT code", "known_error": "In our tests on 61 crystals, our DFT code and VASP agreed within 0.05 eV on a centre and 1 point on a share nine times in ten, but another choice of orbitals often changes a share by 10 to 60% of itself, and typically moves a centre by 0.1 eV, or by 0.3 for an early metal's d and 0.7 for a metal's p."}, "notes": ["Our DFT code projects the states on free atoms' orbitals, made orthogonal by Löwdin's method, and our own script averages over energy, so counts and shares are approximate.", "A shell's centre is the mean energy of the middle 80% of its filled states, over all its element's atoms, and its marks are the means around their 10% and 90% points. Its count includes its share of the bonds, so a formally empty shell has one too.", "What a shell has below the lowest energy that is counted, as in the 2s bands of N, O and F, is left out, so its count can be short.", "Energies are from the valence-band top, and states are counted down to −12 eV, or −17 for Bi 6s. A shell may have gaps between its marks, so its centre is a mean and needn't be a level. Weight in a distant band can pull a mark far out, and the centre too.", "The shares of the highest filled and the lowest empty state are means over any states that are degenerate with them. Those within 0.3 eV can differ, since a flatter band nearby can outweigh that state.", "The rest of the states lies in shells that aren't named, such as most elements' outer s, or in no orbital, as between the atoms. Most metals' empty p shells aren't projected on, so their neighbours' counts and shares take in part of that weight.", "These states are calculated without spin–orbit coupling, which would split Bi 6p.", "The remaining notes are on the crystal's structure and ground state.", "r²SCAN binds monovalent Cu in oxides too weakly against divalent Cu and the metal, by about 0.1 eV for each Cu atom in our test against measurement. So it makes Cu₂O unstable against CuO and Cu, though the real one is stable.", "r²SCAN puts Cu's and Ag's filled d levels too high, so such a compound's gap is typically 0.8 to 1.5 eV too narrow, and can close."], "values": {"filled_shells": {"Bi 6s": {"electrons_per_atom": 1.8, "centre_eV": -9.55, "lower_mark_eV": -11.2, "upper_mark_eV": -2.2}, "Bi 6p": {"electrons_per_atom": 1.1, "centre_eV": -5.85, "lower_mark_eV": -7.4, "upper_mark_eV": -3.5}, "Cu 3d": {"electrons_per_atom": 9.6, "centre_eV": -0.91, "lower_mark_eV": -3.0, "upper_mark_eV": -0.3}, "Mo 4d": {"electrons_per_atom": 3.4, "centre_eV": -5.98, "lower_mark_eV": -7.4, "upper_mark_eV": -3.1}, "O 2p": {"electrons_per_atom": 4.8, "centre_eV": -4.52, "lower_mark_eV": -7.0, "upper_mark_eV": -2.6}}, "shares_within_0.3_eV_of_the_valence_band_top_percent": {"Cu 3d": 66, "O 2p": 16, "Mo 4d": 8, "the rest": 10}, "shares_within_0.3_eV_of_the_conduction_band_bottom_percent": {"Mo 4d": 60, "O 2p": 23, "Bi 6p": 8, "Cu 3d": 2, "the rest": 7}, "shares_of_the_highest_filled_state_percent": {"Cu 3d": 61, "O 2p": 19, "Mo 4d": 8, "Bi 6p": 2, "the rest": 10}, "shares_of_the_lowest_empty_state_percent": {"Mo 4d": 63, "O 2p": 18, "Bi 6p": 9, "the rest": 9}}, "structure": {"cell": {"a": 4.985, "b": 6.056, "c": 6.143, "alpha": 110.06, "beta": 92.56, "gamma": 112.6}, "sites": [["Bi", "1a", 0, 0, 0], ["Cu", "1a", 0.4731, 0.9831, 0.4766], ["Mo", "1a", 0.2372, 0.4673, 0.6696], ["Mo", "1a", 0.7626, 0.5329, 0.3332], ["O", "1a", -0.0066, 0.2525, 0.7798], ["O", "1a", 0.0201, 0.753, 0.2311], ["O", "1a", 0.0374, 0.6939, 0.6668], ["O", "1a", 0.4496, 0.2918, 0.5222], ["O", "1a", 0.4982, 0.7246, 0.9261], ["O", "1a", 0.5091, 0.2792, 0.0737], ["O", "1a", 0.5495, 0.7091, 0.4764], ["O", "1a", 0.961, 0.3069, 0.3402]], "relaxed_in": "r²SCAN", "starting_structure": "a calculated one from the Alexandria database"}, "ground_state": {"method": "r²SCAN", "program": "our DFT code", "energy_above_hull_meV_per_atom": 14, "magnetic_order": "none"}, "run_times": {"this_property": ["Our DFT code, r²SCAN single point with density of states (12 atoms, 210 k-points, 1,320-point k-mesh for the density of states): 65 s on 16 vCPUs (AMD EPYC)."]}}